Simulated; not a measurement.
{"series": "abstraction by a radical, as the crystal changes (reaction: Cl(g) + H* → HCl(g); face: (110); cover of the other sites: H)", "what_changes": "the crystal", "about": "These values are gathered from the members' own records, and the series may have further members that aren't given here. A pair of members is compared in the methods that have both. The methods disagree on it if two put it in opposite orders, each by more than any stated margin, and it's otherwise too close to tell if one is within that margin. Signs are counted likewise. A percentage is null where the mean size is within the margin. Agreement between methods doesn't show that they're right.", "quantities": [{"quantity": "the largest rise on the whole way from the reactants to the products, any desorption included, in eV", "methods_and_checks": ["Plane-wave PAW DFT on slabs in the DFT code, with no zero-point terms. A learned potential proposed the structures, r²SCAN+rVV10 converged them, and any other method is a single point on those. This sort of step missed our check against measurements. Against 3 measured activation energies for an H atom to take hydrogen from silicon or diamond, with zero-point terms added and the lowest of our mechanisms for each, r²SCAN+rVV10 was off by 0.15 eV on average (131% of their mean size), and too low in each. Most of that error is diamond's, as silicon has almost no barrier. RPBE has no dispersion term, so can put a state that dispersion binds, as it does a large adsorbed molecule, far too high. The methods' agreement is therefore also counted without it. A value “on a cluster” is a hybrid's on the slab, corrected to the named method on a cluster that is cut from it, and so isn't independent of that hybrid's."], "members": [{"member": "Ge, at a surface Ge atom", "note": "No saddle was found.", "r²SCAN+rVV10": 0.22, "CCSD(T) on a cluster": 0.17, "HSE06-D3(BJ)": 0.26, "rev-vdW-DF2": 0.22, "RPBE": 0.01, "ωB97M-V on a cluster": 0.17}, {"member": "Si, at a surface Si atom", "note": "No saddle was found.", "r²SCAN+rVV10": 0.22, "CCSD(T) on a cluster": 0.16, "HSE06-D3(BJ)": 0.26, "rev-vdW-DF2": 0.24, "RPBE": 0.02, "ωB97M-V on a cluster": 0.17}, {"member": "diamond, at a surface C atom", "note": "No saddle was found. Its own record lists a doubt. The program warned of one of its states in HSE06-D3(BJ).", "r²SCAN+rVV10": 0.87, "HSE06-D3(BJ)": 0.53, "rev-vdW-DF2": 1.02, "RPBE": 0.63}], "agreement": {"margin": 0.03, "all methods but CCSD(T) on a cluster and RPBE and ωB97M-V on a cluster": {"on_each_member's_sign": {"agree": 3, "disagree": 0}, "on_each_pair's_order": {"agree": 2, "disagree": 0, "too_close_to_tell": 1}}, "all methods": {"on_each_member's_sign": {"agree": 1, "disagree": 0, "too_close_to_tell": 2}, "on_each_pair's_order": {"agree": 2, "disagree": 0, "too_close_to_tell": 1}}, "HSE06-D3(BJ) against r²SCAN+rVV10": {"on_each_member's_sign": {"agree": 3, "disagree": 0}, "on_each_pair's_order": {"agree": 2, "disagree": 0, "too_close_to_tell": 1}, "mean_difference": -0.0867, "mean_absolute_difference_as_percent_of_the_mean_size": 32.1, "mean_absolute_difference_in_changes_between_members_as_percent_of_their_mean_size": 58.5}, "rev-vdW-DF2 against r²SCAN+rVV10": {"on_each_member's_sign": {"agree": 3, "disagree": 0}, "on_each_pair's_order": {"agree": 2, "disagree": 0, "too_close_to_tell": 1}, "mean_difference": 0.0567, "mean_absolute_difference_as_percent_of_the_mean_size": 13.0, "mean_absolute_difference_in_changes_between_members_as_percent_of_their_mean_size": 23.1}, "RPBE against r²SCAN+rVV10": {"on_each_member's_sign": {"agree": 1, "disagree": 0, "too_close_to_tell": 2}, "on_each_pair's_order": {"agree": 2, "disagree": 0, "too_close_to_tell": 1}, "mean_difference": -0.217, "mean_absolute_difference_as_percent_of_the_mean_size": 49.6, "mean_absolute_difference_in_changes_between_members_as_percent_of_their_mean_size": 6.2}, "CCSD(T) on a cluster against r²SCAN+rVV10": {"on_each_member's_sign": {"agree": 2, "disagree": 0}, "on_each_pair's_order": {"agree": 0, "disagree": 0, "too_close_to_tell": 1}, "mean_difference": -0.055, "mean_absolute_difference_as_percent_of_the_mean_size": 25.0, "mean_absolute_difference_in_changes_between_members_as_percent_of_their_mean_size": null}, "ωB97M-V on a cluster against r²SCAN+rVV10": {"on_each_member's_sign": {"agree": 2, "disagree": 0}, "on_each_pair's_order": {"agree": 0, "disagree": 0, "too_close_to_tell": 1}, "mean_difference": -0.05, "mean_absolute_difference_as_percent_of_the_mean_size": 22.7, "mean_absolute_difference_in_changes_between_members_as_percent_of_their_mean_size": null}}}, {"quantity": "the reaction energy, in eV", "methods_and_checks": ["Plane-wave PAW DFT on slabs in the DFT code, with no zero-point terms. A learned potential proposed the structures, r²SCAN+rVV10 converged them, and any other method is a single point on those. This sort of step missed our check against measurements. Against 3 measured activation energies for an H atom to take hydrogen from silicon or diamond, with zero-point terms added and the lowest of our mechanisms for each, r²SCAN+rVV10 was off by 0.15 eV on average (131% of their mean size), and too low in each. Most of that error is diamond's, as silicon has almost no barrier. RPBE has no dispersion term, so can put a state that dispersion binds, as it does a large adsorbed molecule, far too high. The methods' agreement is therefore also counted without it. A value “on a cluster” is a hybrid's on the slab, corrected to the named method on a cluster that is cut from it, and so isn't independent of that hybrid's."], "members": [{"member": "Ge, at a surface Ge atom", "r²SCAN+rVV10": -1.43, "CCSD(T) on a cluster": -1.28, "HSE06-D3(BJ)": -1.41, "rev-vdW-DF2": -1.55, "RPBE": -1.56, "ωB97M-V on a cluster": -1.38}, {"member": "Si, at a surface Si atom", "r²SCAN+rVV10": -1.12, "CCSD(T) on a cluster": -0.98, "HSE06-D3(BJ)": -1.12, "rev-vdW-DF2": -1.14, "RPBE": -1.16, "ωB97M-V on a cluster": -1.01}, {"member": "diamond, at a surface C atom", "note": "Its own record lists a doubt.", "r²SCAN+rVV10": -0.42, "CCSD(T) on a cluster": -0.1, "HSE06-D3(BJ)": -0.28, "rev-vdW-DF2": -0.37, "RPBE": -0.48, "ωB97M-V on a cluster": -0.17}], "agreement": {"margin": 0.03, "all methods but CCSD(T) on a cluster and RPBE and ωB97M-V on a cluster": {"on_each_member's_sign": {"agree": 3, "disagree": 0}, "on_each_pair's_order": {"agree": 3, "disagree": 0}}, "all methods": {"on_each_member's_sign": {"agree": 3, "disagree": 0}, "on_each_pair's_order": {"agree": 3, "disagree": 0}}, "HSE06-D3(BJ) against r²SCAN+rVV10": {"on_each_member's_sign": {"agree": 3, "disagree": 0}, "on_each_pair's_order": {"agree": 3, "disagree": 0}, "mean_difference": 0.0533, "mean_absolute_difference_as_percent_of_the_mean_size": 5.4, "mean_absolute_difference_in_changes_between_members_as_percent_of_their_mean_size": 13.9}, "rev-vdW-DF2 against r²SCAN+rVV10": {"on_each_member's_sign": {"agree": 3, "disagree": 0}, "on_each_pair's_order": {"agree": 3, "disagree": 0}, "mean_difference": -0.03, "mean_absolute_difference_as_percent_of_the_mean_size": 6.4, "mean_absolute_difference_in_changes_between_members_as_percent_of_their_mean_size": 16.8}, "CCSD(T) on a cluster against r²SCAN+rVV10": {"on_each_member's_sign": {"agree": 3, "disagree": 0}, "on_each_pair's_order": {"agree": 3, "disagree": 0}, "mean_difference": 0.203, "mean_absolute_difference_as_percent_of_the_mean_size": 20.5, "mean_absolute_difference_in_changes_between_members_as_percent_of_their_mean_size": 17.8}, "RPBE against r²SCAN+rVV10": {"on_each_member's_sign": {"agree": 3, "disagree": 0}, "on_each_pair's_order": {"agree": 3, "disagree": 0}, "mean_difference": -0.0767, "mean_absolute_difference_as_percent_of_the_mean_size": 7.7, "mean_absolute_difference_in_changes_between_members_as_percent_of_their_mean_size": 8.9}, "ωB97M-V on a cluster against r²SCAN+rVV10": {"on_each_member's_sign": {"agree": 3, "disagree": 0}, "on_each_pair's_order": {"agree": 3, "disagree": 0}, "mean_difference": 0.137, "mean_absolute_difference_as_percent_of_the_mean_size": 13.8, "mean_absolute_difference_in_changes_between_members_as_percent_of_their_mean_size": 19.8}}}]}